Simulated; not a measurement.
{"molecule": "ZrMeCl3", "what": "The cross section and rate for the ionisation of trichloro(methyl)zirconium by electrons, with its polarisability, in the gas", "formula": "CH3Cl3Zr", "ligands": {"Me": "methyl"}, "about": "Each species is calculated as one molecule in vacuum, in its lowest form found. Molecules are chosen to fill series, and some have never been made.", "series": ["The ions of MMeCl3, in the gas", "The ions of ZrCl3X, in the gas", "The ions of ZrMe₄₋ₙClₙ, in the gas", "The ions of ZrMeClₙ, in the gas"], "method": {"structure": "The lowest form found of the neutral, a singlet, from starts that the learned potential OrbMol-v2 proposed. It was relaxed in ωB97X-D3(BJ), in PySCF.", "cross_section": "The binary-encounter-Bethe (BEB) model of Kim and Rudd (Phys. Rev. A 50, 3954), a formula with no fitted constant, on the binding and kinetic energies of Hartree–Fock orbitals from PySCF 2.15.1. Those are in def2-TZVP. The level with the largest share (99%) of the orbital that ωB97X-D3(BJ)'s ion lacks is moved to ωB97M-V's vertical ionisation energy, as is any that lies above that, and the others keep Hartree–Fock's energies, which are often too deep. The rates depend strongly on those levels, so they're rougher than the peak. It's the total over all the ions that a collision gives, but leaves out excitation followed by autoionisation. Orbitals of like energies are listed together. Atoms beyond Ne have that basis uncontracted, and SBKJC core potentials, after Huo and Kim (Chem. Phys. Lett. 319, 576). Ionisation from those cores is left out.", "on_G₀W₀'s_levels": "The same sum, on ωB97X-D3(BJ)'s orbitals in that basis, with their binding energies from PySCF's G₀W₀ (density-fitted, by analytic continuation), and with no level moved. Each estimates a band of the photoelectron spectrum, without spin–orbit coupling, though beyond about 20 eV a real band often breaks up into satellites. Levels that DFT puts deeper than 40 eV only keep DFT's energies, and are marked so. A level's make-up is Löwdin's, in the free atoms' orbitals.", "dipole_and_polarisability": "ωB97M-V without its VV10 term, in PySCF, with all electrons in x2c-TZVPPall and diffuse functions. The polarisability is the electronic part alone, from the dipole in small static fields."}, "checks_against_measurements": ["On 1 measured peak cross section of a transition metal's compound, BEB on Hartree–Fock's levels is off by 0.30 Å² (2.0%), but that is too few to judge. BEB on G₀W₀'s levels is off by 9.7%.", "The rates, and the cross sections away from the peak, aren't checked.", "On 23 measured first photoelectron bands of transition metals' compounds (mostly closed shells), G₀W₀ is off by a mean of 0.25 eV (2.6%) and at most 0.7 eV, which passes the limit of 5% that was set beforehand. Their deeper levels aren't checked.", "On 16 measured polarisabilities (of hydrides, halides, three metallocenes and OsO4), ωB97M-V is off by a mean of 0.31 Å³ (3.6%), which passes the limit of 6% that was set beforehand, as do its trends. It had no case like this one, so this counts as unchecked."], "vertical_ionisation_energy_eV": {"ωB97M-V": 10.62, "PBE0-D3(BJ)": 10.43, "r²SCAN-D4": 10.25, "B2GP-PLYP-D3(BJ)": 10.48, "CCSD(T)": 10.57}, "Hartree–Fock_orbitals_[binding_eV,kinetic_eV,electrons]": [[11.8, 31.9, 2, "moved to the ionisation energy"], [12.7, 23.5, 2], [13.0, 23.1, 4], [13.5, 22.3, 6], [14.3, 26.0, 4], [14.6, 24.2, 2], [15.6, 24.9, 4], [25.5, 33.6, 2], [29.4, 16.1, 6], [43.5, 40.4, 6], [70.9, 27.8, 2], [305.3, 435.9, 2]], "BEB_cross_section_Å²": {"12 eV": 0.16, "15 eV": 1.48, "20 eV": 5.48, "30 eV": 10.6, "50 eV": 14.7, "70 eV": 15.5, "100 eV": 15.0, "200 eV": 11.8, "500 eV": 6.84, "1000 eV": 4.12}, "its_peak": {"eV": 73, "Å²": 15.5}, "BEB_rate_coefficient_for_Maxwellian_electrons_m³_per_s": {"kT = 2 eV": {"value": 2.1e-16, "with_the_methods'_highest_and_lowest_ionisation_energies": [2.1e-16, 2.3e-16]}, "kT = 3 eV": {"value": 2.3e-15, "with_the_methods'_highest_and_lowest_ionisation_energies": [2.3e-15, 2.4e-15]}, "kT = 5 eV": {"value": 1.8e-14, "with_the_methods'_highest_and_lowest_ionisation_energies": [1.8e-14, 1.8e-14]}, "kT = 10 eV": {"value": 1e-13, "with_the_methods'_highest_and_lowest_ionisation_energies": [1e-13, 1e-13]}}, "on_G₀W₀'s_levels": {"G₀W₀_levels_[binding_eV,kinetic_eV,electrons,make-up]": [[10.7, 32.7, 2, "65% C 2p"], [11.9, 23.8, 2, "100% Cl 3p"], [12.2, 23.5, 4, "95% Cl 3p"], [12.6, 22.9, 6, "88% Cl 3p"], [13.3, 26.1, 4, "79% Cl 3p"], [13.5, 24.5, 2, "86% Cl 3p"], [14.6, 25.3, 4, "55% C 2p, 34% H 1s"], [22.2, 34.3, 2, "51% C 2s, 40% H 1s"], [24.6, 16.1, 6, "90% Cl 3s"], [38.4, 40.3, 6, "97% Zr 4p"], [62.4, 27.9, 2, "97% Zr 4s", "DFT's"], [279.3, 435.5, 2, "99% C 1s", "DFT's"]], "BEB_cross_section_Å²": {"12 eV": 0.145, "15 eV": 2.38, "20 eV": 6.88, "30 eV": 12.6, "50 eV": 16.9, "70 eV": 17.6, "100 eV": 16.9, "200 eV": 13.1, "500 eV": 7.54, "1000 eV": 4.53}, "its_peak": {"eV": 70, "Å²": 17.6}, "BEB_rate_coefficient_for_Maxwellian_electrons_m³_per_s": {"kT = 2 eV": 3e-16, "kT = 3 eV": 3.1e-15, "kT = 5 eV": 2.3e-14, "kT = 10 eV": 1.2e-13}, "agreement": "Its first level, at 10.74 eV, is 1% above ωB97M-V's vertical ionisation energy. Its peak is 14% above that on Hartree–Fock's levels, and its rate at kT = 3 eV is 36% above theirs."}, "in_ωB97M-V": {"dipole_moment_D": 1.24, "mean_polarisability_Å³": 14.4}, "atoms_in_ωB97X-D3(BJ)_Å": "Zr 0.000 0.000 0.000; C -1.331 0.639 1.594; H -1.921 -0.207 1.962; H -2.018 1.411 1.230; H -0.755 1.051 2.429; Cl 1.159 1.910 -0.648; Cl 1.378 -1.615 0.951; Cl -1.389 -0.839 -1.666", "run_times": ["ωB97X-D3(BJ) relaxations of a neutral species, with its vibrations, and its single points in four functionals and with spin–orbit coupling, and its ions at that structure, its Hartree–Fock orbitals and its dipole in small fields, in PySCF (8 atoms): 403 s on 8 vCPUs (Intel Xeon).", "ωB97X-D3(BJ) single points of a neutral and its cation, with the neutral's Hartree–Fock orbitals and G0W0 levels, in PySCF (8 atoms): 111 s on 4 vCPUs (AMD EPYC)."]}